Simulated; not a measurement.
{"formula": "BaCaGa", "space_group": "P4/nmm", "property": "electric field gradients and quadrupole couplings", "method": {"name": "r²SCAN", "program": "dft", "known_error": "In our tests on 74 crystals, none a known magnet or with a U, 83 quadrupole couplings lay typically 10% from the measured ones, but small ones can be far off, and in four salts with nearly degenerate d orbitals Fe's Mössbauer splittings were mostly 1.6 to 3 times too large."}, "notes": ["The gradients are for atoms at rest. Vzz is the tensor's principal value of largest size. A coupling is the size of eQVzz/h, for the isotope's tabulated quadrupole moment Q (Stone, IAEA, INDC(NDS)-0833, 2021).", "The gradients are those of the magnetic state, whose order, uneven filling of the orbitals or slight distortion can give a site a gradient or an asymmetry that the structure's symmetry forbids. Where it makes a site's atoms differ, the largest is given. An NQR line leaves out the hyperfine field of that order, which would split it."], "caution": "Some of these results are doubtful; see the notes after them.", "structure": {"origin_choice": 2, "cell": {"a": 5.141, "c": 8.324}, "sites": [["Ba", "2c", 0.25, 0.25, 0.3666], ["Ca", "2a", 0.75, 0.25, 0], ["Ga", "2c", 0.25, 0.25, 0.7782]], "relaxed_in": "r²SCAN", "starting_structure": "a calculated one from the Alexandria database"}, "values": {"sites": {"Ba": {"Vzz_1e21_V_per_m2": 1.84, "asymmetry": 0.0, "isotope": "137Ba", "quadrupole_coupling_size_MHz": 10.5, "highest_NQR_line_MHz": 5.25}, "Ca": {"Vzz_1e21_V_per_m2": 0.45, "asymmetry": 0.0, "isotope": "43Ca", "quadrupole_coupling_size_MHz": 0.448, "highest_NQR_line_MHz": 0.096}, "Ga": {"Vzz_1e21_V_per_m2": -0.94, "asymmetry": 0.0, "Vzz_axis": "along c (towards a neighbouring Ba)", "isotope": "69Ga", "quadrupole_coupling_size_MHz": 3.9, "highest_NQR_line_MHz": 1.95}}}, "ground_state": {"method": "r²SCAN", "program": "dft", "energy_above_hull_meV_per_atom": 31, "magnetic_order": "ferromagnetic"}, "notes_on_the_results": {"notes": ["By Löwdin's projections, Ga's p orbital along the axis of Vzz holds 0.91 electrons, and the two across it 0.87 each on average. These counts move charge from anions to cations, so they compare only between sites with like neighbours, and to about 0.03 electron. In our tests an imbalance of under 0.2 electron followed the gradient poorly.", "At Ba and Ca, a coarser mesh of k-points may change the gradient by up to a quarter, or by 0.04 × 10²¹ V/m² where it is small.", "The remaining notes are on the crystal's structure and ground state.", "DFT often gives a metal weak moments that the real one lacks, so this one's may not be real."]}, "run_times": {"this_property": ["r²SCAN single point with electric field gradients, 2 runs (6 atoms, spin-polarised): 36 s (810 k-points) and 78 s (1,792 k-points) on 16 vCPUs (Intel Xeon).", "r²SCAN single point (6 atoms, 392 k-points, spin-polarised): 78 s on 4 vCPUs (Intel Xeon).", "Together these used 36 vCPU-minutes."]}}